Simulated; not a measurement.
{"formula": "PdCuAg", "space_group": "Cmcm", "property": "electric field gradients and quadrupole couplings", "method": {"name": "r²SCAN", "program": "our DFT code", "known_error": "In our tests on 74 crystals, 83 quadrupole couplings of various elements lay typically 10% from the measured ones, and within 25% four times in five, though small ones can be far off."}, "notes": ["The gradients are for atoms at rest. Vzz is the tensor's principal value of largest size. A coupling is the size of eQVzz/h, for the isotope's tabulated quadrupole moment Q (Stone, IAEA, INDC(NDS)-0833, 2021).", "The gradient at Pd is what is left of large parts that cancel. In our repeats of gradients over 0.3 × 10²¹ V/m² that passed our other checks, our DFT code's and VASP's sizes differed by over a quarter at 3 of 36 sites of Pd and 12 of 55 of Pt."], "caution": "Some of these results are doubtful; see the notes after them.", "values": {"sites": {"Pd": {"Vzz_1e21_V_per_m2": -2.8, "asymmetry": 0.03, "isotope": "105Pd", "quadrupole_coupling_size_MHz": 44.6, "highest_NQR_line_MHz": 13.4}, "Cu": {"Vzz_1e21_V_per_m2": 1.53, "asymmetry": 0.08, "Vzz_axis": "along a", "isotope": "63Cu", "quadrupole_coupling_size_MHz": 8.16, "highest_NQR_line_MHz": 4.09}, "Ag": {"Vzz_1e21_V_per_m2": 0.93, "asymmetry": 0.39}}}, "structure": {"cell": {"a": 2.753, "b": 15.605, "c": 4.08}, "sites": [["Pd", "4c", 0, 0.1065, 0.25], ["Cu", "4c", 0, 0.4592, 0.25], ["Ag", "4c", 0, 0.2944, 0.25]], "relaxed_in": "r²SCAN", "starting_structure": "a calculated one from the Alexandria database"}, "ground_state": {"method": "r²SCAN", "program": "our DFT code", "energy_above_hull_meV_per_atom": 49, "magnetic_order": "none"}, "notes_on_the_results": {"notes": ["By Löwdin's projections, Cu's d orbitals hold 9.81 electrons, and dxy + dx²−y² − (dxz + dyz)/2 − dz² is −0.01, with z along the axis of Vzz. These counts move charge from anions to cations, so they compare only between sites with like neighbours, and to about 0.03 electron. A positive imbalance makes Vzz more positive, but uneven p orbitals, which aren't counted, often outweigh it.", "At Pd and Ag, a coarser mesh of k-points may change the gradient by up to a quarter, or by 0.04 × 10²¹ V/m² where it is small."]}, "run_times": {"this_property": ["Our DFT code, r²SCAN single point with electric field gradients (6 atoms, 4,800 k-points): 18 s on 16 vCPUs (AMD EPYC).", "Our DFT code, r²SCAN single point with electric field gradients (6 atoms, 2,160 k-points): 59 s on 4 vCPUs (Intel Xeon).", "Our DFT code, r²SCAN single point (6 atoms, 960 k-points): 43 s on 4 vCPUs (Intel Xeon).", "Together these used 12 vCPU-minutes."]}}